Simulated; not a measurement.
{"step": "SiH(CH3)3* → Si(CH3)3* + H*", "covered_by": "N(CH3)2*, 5 in the cell, or 4.5 a nm²", "face": "Mo(110)", "about": "Part of a network of reactions for the thermal atomic layer deposition of Mo on itself. The slab was cut from the crystal at rev-vdW-DF2's lattice (a = 3.149 Å), and is 6.7 Å thick, with its lowest 50% of atoms held. In rev-vdW-DF2's tests of this slab with Cl, CO and an adatom, a finer k-mesh than the energies' moved an energy of adsorption by up to 0.03 eV (1.5%), a wider cell (where the site was the same) by 0.02 eV (0.8%), and more held layers by 0.02 eV (0.9%), where the percentages are of those energies' mean size. ", "method": "Plane-wave PAW DFT in our DFT code. rev-vdW-DF2 made the structures and vibrations, from starts that learned potentials proposed, and r²SCAN+rVV10, optB88-vdW and RPBE are single points on those structures. optB88-vdW is close kin to rev-vdW-DF2, so their agreement shows little. RPBE has no dispersion, so it binds large fragments too weakly, to the slab and to each other. A star marks what is adsorbed. Energies are electronic, with no zero-point energy unless they say so. PET-MAD ran with D3 dispersion. The slab is Mo64, with its lowest 32 atoms held, in a cell of 1.12 nm² by 27.5 Å, with a dipole correction. Its k-mesh is 2×2 shifted for structures and 3×3 for energies, which are extrapolated from a Gaussian smearing of 0.2 eV. Each energy had a search for lower electronic states. rev-vdW-DF2's also tested for a magnet, and the other methods have spin only where it found one. In a bond or a structure the slab's atoms are marked (s) and the layer's (l), and z is from the slab's highest atom under the layer alone. Atoms count as bonded within 1.22 times the sum of their covalent radii plus 0.1 Å, and hollows of different stacking aren't told apart. Wavenumbers are with the slab held still, so by the reduced mass the stretch of a bond to one of its atoms is too low, by up to about half where that atom is much the lighter. The layer is held still too, so the stretch of a heavy atom's bond to one of its light atoms can be several times too low. The layer's copies are spectators, and whatever the equation names is added to them. Every structure has that same count, which stay whole on the slab but are arranged anew, and its energy is taken against the layer alone, as its own search arranged it, which needn't be the lowest way. What is added can squeeze the spectators into the rest of a small cell, which can cost more than on a wide face at this coverage. Only a metal atom that is added, bare or in a complex, may bond to spectators, and not if one of its ligands is their like. Any other bond to one counts as another species, and so as another step. Whether such a layer would form, or last at a process's temperature, isn't tested here. Each reactant and product is at its lowest found, in a cell of its own with the whole layer. But SiH(CH3)3* was sought by landing the free molecule, so a lower form may lie behind a barrier. A path may pass through such a form, and the values still count from the given one.", "the_layer_alone_in_rev-vdW-DF2": {"copies_by_their_bonds": {"N to 2 Mo": 3, "H to 1 Mo; N to 2 Mo": 2}}, "search": "The learned potential PET-MAD began 18 scans and 40 guesses with the bonds half made, tried tops in 112 further arrangements of the spectators, and refined the lowest. DFT tried 1 of its lowest paths, and a lower one may exist. Moves between sites, of the spectators too, are taken to be faster than the step.", "known_errors": ["Against 15 barriers of small molecules on Ru, Rh, Ir and NiAl, derived from measurements (three are those of functionals that match molecular beams, one of them RPBE), the mean absolute error was 0.41 eV (46% of the mean size) in rev-vdW-DF2, 0.50 (55%) in r²SCAN+rVV10, 0.35 (39%) in optB88-vdW and 0.16 (18%) in RPBE. On average rev-vdW-DF2 put the 7 from the gas 0.56 eV (77%) too low, the 5 splittings on the surface 0.29 eV (31%) too low and the 3 recombinations 0.28 eV (22%) too high. In rev-vdW-DF2, 29 differences between them of over 0.2 eV (0.87 on average) were 58% off, and 86% had the right sign. So rev-vdW-DF2 missed our pass mark (0.2 eV and 25%, with differences under 50% off and 85% right in sign). RPBE met it. Trends between faces are barely tested. No measured case had a halogen, a precursor or a large ligand, or was on Mo or a silicide.", "That check is of clean faces. Among spectators only two values were checked, water's binding among O on Ru and CO's barrier to burning among O on Rh (with 0.44 of a layer, against the measured 0.5), and the mean absolute error was 0.18 eV (20% of the mean size) in rev-vdW-DF2, 0.33 (37%) in r²SCAN+rVV10, 0.18 (21%) in optB88-vdW and 0.27 (30%) in RPBE. These are too few for a pass.", "A lower arrangement may exist. A fragment that is no step's reactant has seldom had such a start.", "Of 161 random states and tops on covered faces, a search twice as long from another seed found one lower by over 0.1 eV for 29 (18%), by 1.12 eV at most, and only a higher one for 25. It found one for 1 of the 2 that had none.", "In 14 random cases with no spin in the narrower cells, VASP's r²SCAN+rVV10 gave the saddles' heights over their two ends within 0.008 eV of this program's on average (1.0% of their mean size), and 0.04 eV at worst."], "outcome": "The top is a saddle that was converged on DFT's forces, with a negative curvature along its mode. DFT relaxations from its two sides gave the structures before and after it. Those could stop at 0.05 eV/Å, so either may be a shelf and no true minimum.", "top_above_the_reactants_eV": {"covered": {"rev-vdW-DF2": 1.3, "r²SCAN+rVV10": 1.17, "optB88-vdW": 1.39, "RPBE": 2.76, "range": "1.59 eV, 96% of their mean size (0.22 eV without RPBE)"}}, "top_above_the_free_molecule_eV": {"covered": {"rev-vdW-DF2": 0.96, "r²SCAN+rVV10": 0.8, "optB88-vdW": 0.9, "RPBE": 2.97, "range": "2.17 eV, 154% of their mean size (0.16 eV without RPBE)", "signs": "agree"}}, "rates": {"about": "By transition-state theory, at kT/h over the highest in free energy of the top and the two sides, with no tunnelling, diffusion or count of equivalent paths. Where two fragments meet, a constant is per site, and is to be multiplied by both coverages. The adsorbate's atoms vibrate harmonically on a rigid slab, with imaginary modes and those under 50 cm⁻¹ raised to that, which understates the entropy of what is loosely bound. They leave out the layer's own vibrations and the entropy of its arrangements. The products apart have no energy here, so no rise to them is counted.", "°C": [200, 300, 400], "forward": {"rev-vdW-DF2_zero_point_change_to_the_top_eV": -0.03, "rev-vdW-DF2_prefactor_over_the_top_at_300_°C_per_s": "2.5e+10", "log10_rate_constant_per_s": {"rev-vdW-DF2": [-3.1, -0.8, 0.9], "r²SCAN+rVV10": [-1.7, 0.4, 1.9], "optB88-vdW": [-4.1, -1.6, 0.2], "RPBE": [-18.7, -13.6, -10.1], "range": [17.0, 14.0, 12.0], "range_without_RPBE": [2.4, 2.0, 1.7]}}, "from_the_gas": {"about": "Of an ideal gas that is trapped at every collision, and then either leaves or takes this step, on 15 sites a nm². It assumes a free way to where the path begins, which may be a ready hole in the layer, so the real chance may be orders of magnitude lower.", "collisions_per_site_and_s_at_10_Pa": [9400.0, 8500.0, 7900.0], "log10_chance_per_collision_if_the_way_in_is_free": {"rev-vdW-DF2": [-15.7, -13.8, -12.4], "r²SCAN+rVV10": [-14.0, -12.4, -11.2], "optB88-vdW": [-15.1, -13.3, -12.0], "RPBE": [-37.1, -31.5, -27.5], "range": [23.1, 19.1, 16.3], "range_without_RPBE": [1.7, 1.4, 1.2]}}}, "in_rev-vdW-DF2": {"apart": {"SiH(CH3)3*": "it lies clear of the slab", "H*": "H to 3 Mo"}, "along_the_path": {"before": {"eV_against_the_top_on_the_structures_mesh": -1.07, "parting_Si5–H6_Å": 1.5, "bonded": "it lies clear of the slab"}, "top": {"eV_against_the_top_on_the_structures_mesh": 0.0, "parting_Si5–H6_Å": 1.87, "bonded": "Si to 1 Mo; H to 1 Mo"}, "after": {"eV_against_the_top_on_the_structures_mesh": -0.32, "parting_Si5–H6_Å": 2.87, "bonded": "Si to 1 Mo; H to 3 Mo"}}, "at_the_top": {"bonds_to_the_slab_Å": {"Si5–Mo(s)": [2.98], "H6–Mo(s)": [1.89]}, "own_bonds_Å": {"C1–Si5": 1.93, "Si5–H6": 1.87, "Si5–C7": 1.87, "Si5–C11": 1.9}, "bader_charge_e": -0.34, "bader_charges_e": {"C1": -0.63, "Si5": 2.15, "C7": -0.69, "C11": -0.67}, "work_function_eV": {"the_layer_alone": 3.07, "with_it": 3.23}, "wavenumbers_cm-1": "439i 84 105 117 158 177 218 234 248 274 302 313 351 367 607 638 687 704 739 784 812 825 885 1210 1220 1241 1391 1408 1414 1417 1421 1423 1437 2921 2927 2932 3011 3014 3046 3064 3097 3100", "to_the_nearest_spectators_Å": ["H9–H(l) 1.79", "H10–H(l) 2.00", "C11–H(l) 2.40"], "structure_Å": "C1 0.00 0.00 4.21; H2 1.07 0.18 4.07; H3 -0.29 0.55 5.13; H4 -0.15 -1.07 4.41; Si5 -1.12 0.86 2.90; H6 -0.79 -0.16 1.37; C7 -0.56 2.59 3.31; H8 -1.10 2.95 4.20; H9 -0.74 3.25 2.46; H10 0.51 2.59 3.55; C11 -2.77 0.66 3.82; H12 -2.66 1.27 4.73; H13 -2.95 -0.37 4.16; H14 -3.65 1.01 3.28; Mo(s) -1.13 1.01 -0.07; H(l) -1.00 4.84 3.24; H(l) 2.07 3.80 3.23; H(l) -3.90 -0.77 2.25"}}, "notes": ["The clean face's top is no saddle.", "In RPBE the reactant lies above the free molecule at this structure, so barriers and rates from that state mean little there."], "doubts": ["Some of these results are doubtful; see the notes after them."], "notes_on_the_results": {"doubts": ["In rev-vdW-DF2 2 of 5 starts of SiH(CH3)3* on the clean face didn't stay as they were. The lowest of those became Si(CH3)3* + H*, 1.54 eV below the given state, which may be short-lived.", "On PET-MAD 35 of 112 starts of SiH(CH3)3* on the clean face broke up, so it may split as it lands. Its state is only the lowest that stayed whole."]}, "run_times": ["a search for a fragment's layers with the learned potential PET-MAD (136 atoms): 2,316 s on 16 vCPUs (AMD EPYC).", "anneals by molecular dynamics, and relaxations with a learned potential, and not DFT (109 atoms): 113 s on one shared H100.", "relaxations with a learned potential, and not DFT (109 atoms): 2 s on one shared H100.", "rev-vdW-DF2 relaxation of a slab in our DFT code, 5 runs (109 atoms): 74 to 183 s each on 16 vCPUs (AMD EPYC, Intel Xeon).", "rev-vdW-DF2 single point on a slab in our DFT code, with a search for lower electronic states, 4 runs (109 to 123 atoms): 34 to 545 s each on 16 vCPUs (AMD EPYC).", "a search for a fragment's poses with the learned potential PET-MAD (78 atoms): 502 s on 16 vCPUs (Intel Xeon).", "a search for a step's saddles with the learned potential PET-MAD, 2 runs (78 to 123 atoms): 1,177 to 2,370 s each on 16 vCPUs (AMD EPYC, Intel Xeon).", "a search for a fragment's poses among spectators with the learned potential PET-MAD (123 atoms): 637 s on 16 vCPUs (AMD EPYC).", "rev-vdW-DF2 search for a saddle and its ends in our DFT code, with the learned potential PET-MAD choosing the steps (123 atoms): 1,191 s on 16 vCPUs (Intel Xeon).", "r²SCAN+rVV10 single point on a slab in our DFT code, with a search for lower electronic states, 2 runs (109 to 123 atoms): 282 to 464 s each on 16 vCPUs (AMD EPYC, Intel Xeon).", "optB88-vdW single point on a slab in our DFT code, with a search for lower electronic states, 2 runs (109 to 123 atoms): 78 to 114 s each on 16 vCPUs (AMD EPYC, Intel Xeon).", "RPBE single point on a slab in our DFT code, with a search for lower electronic states, 2 runs (109 to 123 atoms): 77 to 167 s each on 16 vCPUs (AMD EPYC, Intel Xeon).", "rev-vdW-DF2 force constants of an adsorbate by finite differences in our DFT code, 3 runs (123 atoms): 489 to 787 s each on 16 vCPUs (AMD EPYC, Intel Xeon)."]}